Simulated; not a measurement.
{"title": "Diffusion of Hf through NiSi₂, by Ni vacancies", "series": ["Guests in NiSi₂, on the Ni site", "Hf in silicides, on a metal's site"], "method": "Plane-wave PAW DFT in our DFT code, in a neutral periodic cell of the ideal crystal, of fixed size, at 0 K, with no zero-point energy or spin–orbit coupling. The learned potential PET-MAD-S 1.6 proposed starting structures, and gives none of the values. r²SCAN relaxed them with quicker settings: a 2×2×2 k-mesh, a smearing of 0.2 eV, coarser grids, larger cores for a host's late metals, and plane waves that fade out around 390 eV. r²SCAN's energies are single points at those structures, on a 5×5×5 mesh (interpolated from a coarser one) with that cutoff at 510 eV and a search for lower electronic and magnetic states, and are extrapolated from a smearing of 0.1 eV to none. PBEsol, RPBE and optB86b-vdW gave single points on the coarse mesh, with spin only where r²SCAN has moments and with those structures stretched to each one's own lattice, and take r²SCAN's correction for the mesh.", "search": "The potential found 27 forms and tried 107 paths between them. r²SCAN then made 27 relaxations, screened the saddles that could matter by single points, and made 20 climbing-image elastic bands, from bent starts. No saddle's vibrations were calculated. The search allows one vacancy, within 6.9 Å of the guest, and at most one host atom on a wrong site, so it leaves out clusters of vacancies. This is diffusion through the perfect lattice, while in a real film grain boundaries are often much faster.", "definitions": "The migration barrier is the highest saddle of the lowest path found on which the guest can travel without end, over the defect's lowest form. The pair has to travel as a whole, so the vacancy must also get round the guest, or leave it and come back. A binding energy is positive where the two attract. The activation energies are the highest saddle over the lone guest on its site, with and without the cost of making the vacancy, and hold at low temperature while few guests are paired. But where a vacancy costs less than the binding energy, most guests on these sites are paired in equilibrium, so the one with equilibrium vacancies counts from the pair, and equals the migration barrier. Clusters aren't allowed for. A guest that prefers another sort of site has to pay that difference too. A removed host atom goes to a reservoir at either of two limits. Each is where the host meets that pure element (face-centred cubic Ni; diamond-cubic Si) or, if that comes first, where the other element's vacancies cost nothing. Each method has its own limits, which are named as in r²SCAN. These are outer bounds, which ignore antisites, the host's other compounds and any that the guest would form. A relaxation volume is by how much the defect would swell a free crystal, and directions are on the conventional cell's three axes.", "known_errors": "Against measurements, the main method's activation energies with equilibrium vacancies, taken at a pure element's chemical potential or midway between the two and not at these records' narrower limits, were 51% off on average (2.25 eV, and at worst 101% too high, for Mo in MoSi₂) for 10 cases in TiC, ZrC, NbC, NiAl, MoSi₂, TiSi₂, CoSi₂ and TiN, and 9 were too high. That misses our mark for the values. The other functionals erred alike. The cell's size and the search's limits explain a part. The rest, which wasn't tested, is probably that real samples are off stoichiometry, and diffuse by clusters of defects or along boundaries. So diffusion in a real film may be many decades faster. The barrier wasn't checked apart from the other terms. In tests, a final mesh 1.6 times as dense moved 9 barriers by 0.01 eV on average (0.4% of their size, and 0.03 eV at most), and 21 vacancies' formation energies by 0.03 eV on average (1.4% of their size, and 0.13 eV at most). Cells of twice the size moved 14 barriers by 0.09 eV on average (3.0% of their size, and 0.39 eV at most), and 12 vacancies' formation energies by 0.07 eV on average (2.3% of their size, and 0.29 eV at most). VASP in our DFT code's place moved 7 barriers by 0.01 eV on average (0.3% of their size, and 0.02 eV at most), and 4 vacancies' formation energies by 0.01 eV on average (0.3% of their size, and 0.02 eV at most). The search can miss a lower path or form. Of 53 routes that a test searched again, twice as hard and with other potentials, 4 ended with a saddle or a resting form over 0.1 eV lower, and 2 with one that much higher, by up to 23% of the barrier. Binding energies are less sure in proportion. The denser mesh moved 7 of them by 0.03 eV on average (9% of their size, and 0.06 eV at most), and the larger cells moved 10 by 0.04 eV (10%, and 0.14 eV at most).", "doubts": ["Some of these results are doubtful; see the notes after them."], "host": {"name": "NiSi₂", "structure": "fluorite", "space_group": "Fm-3m (225)", "r²SCAN lattice constants, Å": [5.386, 5.386, 5.386], "r²SCAN bulk modulus, GPa": 161, "supercell": "192 sites, at least 15.23 Å from their images", "formation energy, eV per atom": {"r²SCAN": -0.35, "PBEsol": -0.45, "RPBE": -0.31, "optB86b-vdW": -0.33}, "r²SCAN mean Bader charges, e": {"Ni": -0.97, "Si": 0.49}, "r²SCAN chemical potentials, in eV from the pure elements'": {"Ni-rich (where Si vacancies cost nothing)": {"Ni": -0.71, "Si": -0.17}, "Si-rich": {"Ni": -1.05, "Si": 0.0}}}, "values": {"migration barrier, eV": {"PBEsol": 3.02, "RPBE": 2.92, "optB86b-vdW": 2.87}, "vacancy's formation energy, eV": {"against pure Ni": {"r²SCAN": 2.5, "PBEsol": 2.41, "RPBE": 2.22, "optB86b-vdW": 2.18}, "Ni-rich (where Si vacancies cost nothing)": {"r²SCAN": 1.78, "PBEsol": 2.41, "RPBE": 2.22, "optB86b-vdW": 2.18}, "Si-rich": {"r²SCAN": 1.45, "PBEsol": 1.05, "RPBE": 1.28, "optB86b-vdW": 1.2}}, "activation energy with equilibrium vacancies, eV": {"Ni-rich (where Si vacancies cost nothing)": {"PBEsol": 3.83, "RPBE": 3.7, "optB86b-vdW": 3.67}, "Si-rich": {"PBEsol": 3.02, "RPBE": 2.92, "optB86b-vdW": 2.87}}, "binding energy of the lowest pair, eV": {"r²SCAN": 1.62, "PBEsol": 1.6, "RPBE": 1.44, "optB86b-vdW": 1.39}, "activation energy at a fixed concentration of vacancies, eV": {"PBEsol": 1.42, "RPBE": 1.48, "optB86b-vdW": 1.49}, "r²SCAN binding energy of a pair 6.6 Å apart, partly with the quicker settings, eV": 0.11, "the path's highest hop that moves the guest": {"in which": "an atom of Si moves 2.3 Å and the guest moves 1.41 Å", "its top over the lowest pair, eV": {"PBEsol": 3.02, "RPBE": 2.92, "optB86b-vdW": 2.87}}, "directions": "That barrier is for travel in all three dimensions."}, "rates": {"about": "Each is log₁₀ of a rate in s⁻¹, as ν exp(−E/kT) with that functional's energy. ν is 2.6 THz, the frequency in a sine-shaped well of the limiting hop's r²SCAN height, length and mass. That leaves out the entropy and the number of equivalent hops, which can add two or more decades, and an error of 0.1 eV is 0.75 decades at 400 °C.", "one pair's passages over the highest saddle": {"100 °C": {"r²SCAN": -33.7, "PBEsol": -28.3, "RPBE": -27.0, "optB86b-vdW": -26.4}, "400 °C": {"r²SCAN": -13.1, "PBEsol": -10.2, "RPBE": -9.5, "optB86b-vdW": -9.1}, "800 °C": {"r²SCAN": -3.6, "PBEsol": -1.8, "RPBE": -1.3, "optB86b-vdW": -1.1}}}, "the lowest form, in r²SCAN": {"form": "The guest lies off the sites, 1.01 Å from the nearest. Empty or shared sites: Si (1.0 Å from the guest), Ni (1.3 Å from the guest). An atom of Si (2.8 Å from the guest) stands on a site of Ni.", "guest's nearest atoms' distances, Å": {"Si": [2.53, 2.53, 2.54, 2.83, 2.85, 2.88, 2.88, 3.21], "Ni": [2.94, 2.94]}, "guest's Bader charge, e": 1.46, "guest's Bader volume, Å³": 14.1, "guest's moment, μB": 0.0, "relaxation volume, Å³": 9.2, "atoms around the guest (x y z from it, Å)": "Si -0.69 0.72 -2.32; Si -0.69 -2.32 0.72; Si 2.37 0.65 0.65; Si 0.80 1.92 1.92; Si -0.64 -1.97 -1.97; Si 1.98 -1.98 0.67; Si 1.98 0.67 -1.98; Ni -1.99 -0.89 1.97; Ni -1.99 1.98 -0.89; Si -3.12 0.54 0.54; Si -0.62 0.46 3.20; Si -0.62 3.20 0.46; Si 1.96 -1.94 -1.94"}, "the highest saddle, in r²SCAN": {"on a hop in which": "an atom of Si moves 2.3 Å and the guest moves 1.41 Å", "guest's nearest atoms' distances, Å": {"Si": [2.52, 2.52, 2.58, 2.58, 2.63, 2.64, 2.64, 2.74], "Ni": [2.75]}, "guest's Bader charge, e": 1.25, "guest's Bader volume, Å³": 13.3, "guest's moment, μB": 0.0, "relaxation volume, Å³": 13.5, "atoms around the guest (x y z from it, Å)": "Si -1.20 -1.91 1.13; Si -1.17 1.13 -1.93; Si 1.91 1.32 1.13; Si -0.43 1.74 1.86; Si 1.67 -1.73 1.07; Si -1.17 -1.66 -1.69; Si 1.71 1.08 -1.70; Si 1.59 -1.56 -1.60; Ni 0.31 2.68 -0.55; Ni -2.38 -0.32 2.34; Ni -2.41 2.43 -0.44"}, "path": {"about": "Energies here are r²SCAN's with the quicker settings, over form A, which is the lowest with the final ones. These hops can be repeated without end, and each round advances the guest by 1.9 Å along [1 -1 0] on average.", "forms": {"A": {"energy, eV": 0.0, "form": "The guest lies off the sites, 1.01 Å from the nearest. Empty or shared sites: Si (1.0 Å from the guest), Ni (1.3 Å from the guest). An atom of Si (2.8 Å from the guest) stands on a site of Ni."}, "B": {"energy, eV": 2.67, "form": "The guest lies off the sites, 1.1 Å from the nearest. Empty or shared sites: Si (1.1 Å from the guest), Ni (1.2 Å from the guest), Ni (4.0 Å from the guest). An atom of Si (2.9 Å from the guest) stands on a site of Ni. An atom of Ni (2.7 Å from the guest) lies off the sites, 2.18 Å from an atom of Si."}, "C": {"energy, eV": 3.14, "form": "The guest is on a site of Ni, 0.37 Å from its centre. Empty or shared sites: Ni (3.5 Å from the guest), Ni (3.8 Å from the guest). An atom of Ni (2.8 Å from the guest) lies off the sites, 2.28 Å from an atom of Si."}, "D": {"energy, eV": 0.9, "form": "The guest is on a site of Ni, 0.44 Å from its centre. Empty or shared sites: Si (1.9 Å from the guest), Ni (3.5 Å from the guest). An atom of Si (2.5 Å from the guest) lies off the sites, 2.32 Å from an atom of Si."}}, "hops": [{"from": "A", "to": "B", "in which": "an atom of Ni moves 2.82 Å", "top, eV": 3.0}, {"from": "B", "to": "C", "in which": "an atom of Si moves 2.3 Å and the guest moves 1.41 Å", "top, eV": 3.36}, {"from": "C", "to": "C", "in which": "the guest moves 0.57 Å, an atom of Si moves 0.53 Å and an atom of Si moves 0.53 Å", "top, eV": 3.15}, {"from": "C", "to": "B", "in which": "an atom of Si moves 2.3 Å and the guest moves 1.41 Å", "top, eV": 3.36}, {"from": "B", "to": "A", "in which": "an atom of Ni moves 2.82 Å", "top, eV": 3.0}, {"from": "A", "to": "A", "in which": "an atom of Si moves 2.51 Å, an atom of Si moves 2.51 Å and the guest moves 1.67 Å", "top, eV": 1.74}, {"from": "A", "to": "D", "in which": "an atom of Si moves 1.74 Å", "top, eV": 0.99}, {"from": "D", "to": "A", "in which": "an atom of Si moves 2.09 Å and the guest moves 1.3 Å", "top, eV": 0.99}]}, "notes_on_the_results": {"doubts": ["The host's atoms are arranged otherwise in the lowest pair than round the lone vacancy. The other methods take r²SCAN's choice for each, which may itself make their binding energies differ."]}, "run_times": ["r²SCAN relaxation of the perfect supercell, in our DFT code (192 atoms): 103 s on 16 vCPUs (AMD EPYC).", "r²SCAN single points at the full cutoff, on the fine mesh with a search for lower electronic states, and on the coarse mesh, in our DFT code, 6 runs (191 to 192 atoms): 64 to 87 s each on one H100.", "single points in PBEsol, RPBE, optB86b-vdW, in our DFT code, 4 runs (191 to 192 atoms): 13 to 31 s each on one H100.", "relaxations of a reference crystal or molecule in each functional, in our DFT code, 8 runs (1 to 8 atoms): 6 to 22 s each on 8 vCPUs (AMD EPYC).", "a search for forms and paths with the learned potential PET-MAD-S 1.6, which only proposes structures (191 atoms): 2,654 s on 16 vCPUs (Intel Xeon).", "a stretch of the search for the lowest path, which is many r²SCAN relaxations and elastic bands, in our DFT code (191 atoms): 662 s on one H100.", "a search for single sites' forms with the learned potential PET-MAD-S 1.6, which only proposes structures, 2 runs (191 to 192 atoms): 350 to 370 s each on 8 vCPUs (AMD EPYC).", "r²SCAN relaxations of one site, in our DFT code, 2 runs (191 to 192 atoms): 213 to 774 s each on 8 vCPUs (AMD EPYC, AMD EPYC 9755)."]}